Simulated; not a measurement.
{"formula": "MgSb2Se4", "space_group": "C2/m", "property": "lattice thermal conductivity", "of": {"temperature_K": 600}, "method": {"name": "the phonons' Boltzmann equation with three-phonon, four-phonon and isotope scattering, and wave-like tunnelling between branches, on forces from r²SCAN+rVV10", "program": "The DFT code, phono3py 4.13 and FourPhonon 1.3, with our own scripts for the force constants", "known_error": "In our test of r²SCAN+rVV10 near 300 K on 14 crystals of layers or chains, and none of molecules, it was typically a factor of 1.4 from the measured value, and mostly too high."}, "notes": ["The crystal is taken as perfectly ordered, and any mixing of its elements on one kind of site, as in a solid solution, would usually lower the conductivity, and greatly if their masses differ widely.", "The conductivity is a mean over directions, for the perfect lattice as it is at 0 K, whether or not that survives to this temperature.", "The force constants were fitted to the forces in 206 randomly displaced supercells, with Born charges found by perturbation theory with r²SCAN.", "The strongest bonds set the cubic forces' share, which says little of a loosely held atom.", "The carriers' medians are weighted by the heat that each mode carries, and that of the free path needn't be the product of the other two. These medians follow whichever modes still carry the heat, so more scattering can raise them.", "Branches are counted from the lowest at each wavevector.", "The phonons' mesh has 1,710 wavevectors, and a listed mode's share of the heat is that of all its equivalent wavevectors together. The modes nearest Γ also stand for the longer waves that the mesh misses, so their shares, and those of the lowest frequencies, depend on the mesh.", "Tunnelling between branches is in the conductivity, and is left out of the shares of the heat and of the medians.", "An element's sites are numbered in the order in which the structure lists them.", "Wavevectors q are in the reciprocal axes of the conventional cell.", "The values leave out spin–orbit coupling.", "The remaining notes are on the crystal's structure and ground state.", "Without spin–orbit coupling, a narrow gap in r²SCAN+rVV10 of a compound of Sb, Te, Hg or Tl can be too wide as well as too narrow."], "caution": "Some of these results are doubtful; see the notes after them.", "values": {"conductivity_W_per_m_K": 1.1, "conductivity_by_axis_W_per_m_K": {"a": null, "b": 1.9, "c": null}, "principal_conductivities_W_per_m_K": [null, null, 1.9], "isotopically_pure_conductivity_W_per_m_K": 1.1, "conductivity_in_100_nm_grains_W_per_m_K": 0.95, "frequency_below_which_heat_is_carried_in_100_nm_grains_cm-1": {"50%": 35, "90%": 113}, "percent_of_heat_by_the_lowest_three_branches_in_100_nm_grains": 74, "lattice_thermal_diffusivity_mm2_per_s": 0.77, "isochoric_heat_capacity_MJ_per_m3_K": 1.45, "heat_carriers": {"median_free_path_nm": 11, "median_speed_km_per_s": 1.8, "median_lifetime_ps": 5.8, "percent_of_heat_capacity_that_carries_half_the_heat": 1.6}, "frequency_below_which_heat_is_carried_cm-1": {"50%": 30, "90%": 98}, "percent_of_heat_by_frequency_cm-1": {"0 to 20": 32, "20 to 40": 31, "40 to 60": 15, "60 to 80": 7, "80 to 100": 4, "100 to 120": 3, "120 to 140": 1, "140 to 160": 2, "over 160": 4}, "percent_of_heat_by_branch": {"1": 33, "2": 24, "3": 22, "4": 3, "5": 3, "6": 3, "7 to 21": 13}, "modes_that_carry_the_most_heat": [{"branch": 3, "at": "q = (0, 1/19, 1/9)", "equivalent_wavevectors": 4, "frequency_cm-1": 19, "speed_km_per_s": 3.5, "lifetime_ps": 24, "percent_of_heat": 2.4}, {"branch": 3, "at": "q = (0, 1/19, 0)", "equivalent_wavevectors": 2, "frequency_cm-1": 18, "speed_km_per_s": 3.9, "lifetime_ps": 27, "percent_of_heat": 1.8}, {"branch": 3, "at": "q = (1/5, 0, 0)", "equivalent_wavevectors": 2, "frequency_cm-1": 15, "speed_km_per_s": 2.8, "lifetime_ps": 35, "percent_of_heat": 1.4}, {"branch": 1, "at": "q = (1/5, 0, −1/9)", "equivalent_wavevectors": 2, "frequency_cm-1": 7, "speed_km_per_s": 2.1, "lifetime_ps": 55, "percent_of_heat": 1.3}, {"branch": 2, "at": "q = (1/5, 1/19, −1/9)", "equivalent_wavevectors": 4, "frequency_cm-1": 14, "speed_km_per_s": 1.8, "lifetime_ps": 44, "percent_of_heat": 1.1}, {"branch": 3, "at": "q = (1/5, 0, −1/9)", "equivalent_wavevectors": 2, "frequency_cm-1": 15, "speed_km_per_s": 2.7, "lifetime_ps": 32, "percent_of_heat": 1.1}, {"branch": 3, "at": "q = (0, 0, 1/9)", "equivalent_wavevectors": 2, "frequency_cm-1": 13, "speed_km_per_s": 2.8, "lifetime_ps": 26, "percent_of_heat": 1.0}, {"branch": 2, "at": "q = (1/5, 1/19, 0)", "equivalent_wavevectors": 4, "frequency_cm-1": 13, "speed_km_per_s": 1.8, "lifetime_ps": 34, "percent_of_heat": 1.0}], "heat_capacity_weighted_anharmonic_linewidth_percent_of_frequency": 6.8, "cubic_forces_at_classical_thermal_displacements_percent_of_harmonic": 27, "four_phonon_percent_of_heat_carrying_phonons_scattering": 11, "tunnelling_percent_of_conductivity": 15}, "structure": {"cell": {"a": 13.222, "b": 3.961, "c": 7.781, "beta": 103.13}, "sites": [["Mg", "2a", 0, 0, 0], ["Sb", "4i", 0.2646, 0, 0.7604], ["Se", "4i", 0.1194, 0, 0.3365], ["Se", "4i", 0.3784, 0, 0.0831]], "relaxed_in": "r²SCAN+rVV10", "starting_structure": "a guess, made by putting other elements into another crystal's structure, and relaxing or resizing it with learned potentials"}, "ground_state": {"method": "r²SCAN+rVV10", "program": "dft", "energy_above_hull_meV_per_atom": 9, "magnetic_order": "none"}, "notes_on_the_results": {"notes": ["The direction of the lowest principal value lies 15° from c.", "The lowest value by direction isn't settled, since much of it is tunnelling between modes, which this method overestimates across weakly bound layers or chains. So only the highest counts as a value.", "The conductivity would be 12% higher without four-phonon scattering, and 3% lower in the relaxation-time approximation.", "Our own correction for the longest sound waves, which phono3py's mesh samples poorly, gives 7% of the conductivity.", "The grains' walls are taken to scatter every phonon. The conductivity in grains includes 0.17 W/(m K) of tunnelling, which was calculated again with the walls' scattering added to the modes' widths.", "Tunnelling isn't calculated again for the mean values without four-phonon scattering and with one isotope of each element, but is held at 0.17 W/(m K).", "By the fitted force constants, the lowest optical mode at Γ is 55 cm⁻¹, moving the atoms mostly along b, with 78% of its kinetic energy on Sb and 22% on Se (22% on Se1); and the lowest mode of the waves that double the cell, at q = (0, 0, 1/2), is 11 cm⁻¹, moving the atoms mostly along b, with 57% of its kinetic energy on Se (29% on Se2 and 28% on Se1) and 39% on Sb. Under 40 cm⁻¹ the fit can be off by tens of cm⁻¹, and can hide a weak instability. A mode can be low because its atoms are heavy, so these shares needn't show which atom is held most loosely.", "At 600 K its phonons are strongly damped. Heat then also shifts their frequencies, which is left out, and can change the value by a third or more.", "In its harmonic spectrum, by frozen waves, a mode at Γ or on the zone's boundary is too soft, beside the calculation's noise, to be sure of its frequency or that it's real."]}, "run_times": {"this_property": ["Drawing of randomly displaced supercells: 2 s on 4 vCPUs (AMD EPYC).", "r²SCAN+rVV10 single point, 118 runs: from 6 s (35 atoms, 9 k-points) to 16 s (28 atoms, 15 k-points) on 16 vCPUs (AMD EPYC), summing to 21 min.", "r²SCAN+rVV10 single point, 92 runs: from 11 s (21 atoms, 2×2×2 k-mesh) to 36 s (35 atoms, 5 k-points) on 4 vCPUs (AMD EPYC), summing to 31 min.", "r²SCAN DFPT permittivity and Born charges with their ground state (7 atoms, 120 k-points, further k-points of its own for the field's response): 34 s on 16 vCPUs (AMD EPYC).", "phono3py and FourPhonon, phonon Boltzmann transport with three-phonon scattering and randomly sampled four-phonon processes, after a fit of force constants to given forces (7 atoms, 1,710 three-phonon q-points): 5.9 min on 16 vCPUs (AMD EPYC).", "Together these used 9.5 vCPU-hours."]}}